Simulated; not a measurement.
{"formula": "Mn2O3", "space_group": "Pbca", "property": "relaxed structure and ground state", "method": {"name": "r²SCAN+D3", "program": "dft", "in_general": "The crystal is relaxed with density functional theory in a plane-wave PAW code, using r²SCAN+D3, with spin. That is r²SCAN, a meta-GGA functional, with the D3(BJ) correction for dispersion forces. DFT starts from a learned potential's guess (PET-MAD or PET-OMat) where that lies near the starting structure, and from the starting structure too where the guess goes far. A few collinear magnetic orders are tried wherever a moment survives, and the relaxation keeps the starting symmetry unless such an order lowers it. All this is at 0 K, for perfectly ordered crystals, without zero-point energy, spin–orbit coupling or a Hubbard U. D3 adds an attraction between pairs of atoms, whose strength goes by their elements and their numbers of neighbours. It is used with Becke–Johnson damping and without its three-body term. D4 has one, but its pair terms differ too, since they depend on charges and have other fitted numbers. In the binding between layers, chains or molecules, that difference outweighed the triples in about half of 38 crystals that we compared. For some elements the pairs' strength can change abruptly with the number of neighbours, which put steps of up to 75 meV per atom in the energies of their measured crystals as we scaled the cells. Such steps turned up with Cr, Mn, Fe, Co, Ni, Ge, Mo, Tc, Ru, Pd, In, Sn, W, Re, Tl and Pb, though seldom with some of them."}, "notes": ["The dispersion term of r²SCAN+D3 can change abruptly with an atom's number of neighbours. As we scaled measured crystals' cells, this put steps of up to 75 meV per atom in the energies of some with Mn. We didn't check this crystal or its elements' references for such a step. One could make its cell and energy wrong."], "values": {"volume_Å3_per_atom": 10.33, "density_g_per_cm3": 5.08, "formation_energy_eV_per_atom": -2.1, "band_gap_eV": 0.53, "least_direct_gap_eV": 0.53, "magnetic_order": "antiferromagnetic", "net_spin_moment_μB_per_formula_unit": 0.0, "largest_atomic_spin_moment_μB": 3.31}, "structure": {"cell": {"a": 9.364, "b": 9.429, "c": 9.36}, "sites": [["Mn", "4a", 0, 0, 0], ["Mn", "4b", 0, 0, 0.5], ["Mn", "8c", 0.0105, 0.246, 0.217], ["Mn", "8c", 0.215, 0.002, 0.7536], ["Mn", "8c", 0.2443, 0.7156, 0.0057], ["O", "8c", 0.0759, 0.6225, 0.1495], ["O", "8c", 0.0842, 0.1268, 0.8598], ["O", "8c", 0.1215, 0.647, 0.4199], ["O", "8c", 0.1404, 0.1495, 0.5931], ["O", "8c", 0.1437, 0.5815, 0.879], ["O", "8c", 0.1535, 0.0875, 0.138]], "relaxed_in": "r²SCAN+D3", "starting_structure": "a measured one from the Crystallography Open Database", "before_relaxation": {"space_group": "Pbca", "cell": {"a": 9.405, "b": 9.423, "c": 9.416}, "sites": [["Mn", "4a", 0, 0, 0], ["Mn", "4b", 0, 0, 0.5], ["Mn", "8c", 0.0059, 0.2475, 0.2152], ["Mn", "8c", 0.2147, 0.0013, 0.753], ["Mn", "8c", 0.2456, 0.7149, 0.0046], ["O", "8c", 0.0805, 0.6276, 0.1492], ["O", "8c", 0.0851, 0.1299, 0.8557], ["O", "8c", 0.1241, 0.6469, 0.4196], ["O", "8c", 0.1343, 0.1471, 0.5869], ["O", "8c", 0.1443, 0.5824, 0.8745], ["O", "8c", 0.1503, 0.0847, 0.133]]}}, "measured": ["Measured at an unlisted temperature: a = 9.405 Å, b = 9.423 Å and c = 9.416 Å (Geller, Acta Crystallographica B, 1971; COD 9007520). The relaxed volume is 1.0% smaller. In the measured cell, the relaxed fractional coordinates put every atom within 0.09 Å of its measured place."], "notes_on_the_results": {"notes": ["Relaxed Mn₂O₃: space group Pbca, 80 atoms in the primitive cell, 10.33 Å³ per atom, 5.08 g/cm³", "Neighbours: Mn1 and Mn2 have 6 O at 1.92 to 2.12 Å [MnO₆ octahedron, uneven bonds, angles 83 to 97°]. Mn3 and Mn4 have 6 O at 1.84 to 2.35 Å. Mn5 has 6 O (4 at 1.86 to 1.98 and 2 at 2.25 to 2.27 Å). O1, O2, O3 and O5 have 4 Mn (3 at 1.89 to 2.01 and 1 at 2.25 to 2.35 Å). O4 and O6 have 4 Mn at 1.84 to 2.16 Å. The shortest Mn–Mn distance is 3.04 Å.", "Formation energy: −2.100 eV per atom, from antiferromagnetic δ-Mn (space group Im-3m, not its usual form) and O₂ molecules.", "Magnetism: antiferromagnetic, with no net moment. Spins are opposed in all of the Mn3–Mn5 pairs at 3.04 Å and in none of the Mn2–Mn5 pairs at 3.06 Å. The moments within atomic spheres, whose radii are about 0.4 of each atom's shortest bond and so grow with it, are Mn2 ±3.24, Mn1 ±3.31, Mn5 ±3.17, Mn3 ±3.27, Mn4 ±3.13, O3 ±0.05, O4 ±0.08, O6 ±0.07, O2 ±0.05, O1 ±0.04 μB.", "This is the lowest state found from 107 collinear starts. On one structure close to the final one, rougher runs with fewer k-points give the states these energies in meV per Mn, by the share of pairs that are opposed: this order (all of Mn3–Mn5 at 3.04 Å, none of Mn2–Mn5 at 3.06 Å, none of Mn1–Mn4 at 3.06 Å, none of Mn2–Mn3 at 3.52 Å, none of Mn1–Mn5 at 3.52 Å and all of Mn2–Mn4 at 3.53 Å), −19.6; 3/4 of Mn3–Mn5 at 3.04 Å, none of Mn2–Mn5 at 3.06 Å, none of Mn1–Mn4 at 3.06 Å, 3/4 of Mn2–Mn3 at 3.52 Å, all of Mn1–Mn5 at 3.52 Å and none of Mn2–Mn4 at 3.53 Å, −9.5; all of Mn3–Mn5 at 3.04 Å, none of Mn2–Mn5 at 3.06 Å, all of Mn1–Mn4 at 3.06 Å, none of Mn2–Mn3 at 3.52 Å, all of Mn1–Mn5 at 3.52 Å and all of Mn2–Mn4 at 3.53 Å, −9.1; parallel, 0. With each relaxed and with the full k-points, this state lies 10.1 meV per Mn below parallel spins. The list leaves out further states, from −7.2 up. In the list, the state at 0 is a metal.", "Band gap (r²SCAN+D3): 0.53 eV, direct, at Γ. The valence bands are as high at the zone-boundary point k = (0.5, 0, 0), to within 0.01 eV. Here k is in the reciprocal axes of the conventional cell."]}, "run_times": {"this_calculation": ["The learned potential PET-OMat, first guess at the structure, which DFT may not use (80 atoms): 12 s on 4 vCPUs (Intel Xeon).", "r²SCAN+D3 single point, 124 runs (spin-polarised): from 25 s (80 atoms, 3×3×3 k-mesh, light settings) to 6.5 min (80 atoms, 54 k-points) on 16 vCPUs, summing to 3.2 h.", "r²SCAN+D3 relaxation, 17 runs (80 atoms, spin-polarised): from 2.5 min (3×3×3 k-mesh, 10 steps) to 7.8 min (54 k-points, 13 steps) on 16 vCPUs, summing to 72 min.", "r²SCAN+D3 single point with band energies, 2 runs (80 atoms, 54 k-points, spin-polarised): 90 s (bands at 10 k-points) and 2.4 min (bands at 47 k-points) on 16 vCPUs (AMD EPYC).", "s-dftd3, D3 dispersion energies at several volumes (80 atoms): 1 s on 4 vCPUs (AMD EPYC).", "Together these used 72 vCPU-hours."]}}